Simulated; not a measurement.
{"formula": "InBr2Cl", "space_group": "Cm", "property": "electric field gradients and quadrupole couplings", "method": {"name": "r²SCAN+rVV10", "program": "dft", "known_error": "In our tests on 74 crystals, 83 quadrupole couplings of various elements lay typically 10% from the measured ones, and within 25% four times in five, though small ones can be far off."}, "notes": ["The gradients are for atoms at rest. Vzz is the tensor's principal value of largest size. A coupling is the size of eQVzz/h, for the isotope's tabulated quadrupole moment Q (Stone, IAEA, INDC(NDS)-0833, 2021). A site's number counts its element's sites in the structure's order.", "Spin–orbit coupling is left out, which can move the gradients at and beside In. In our tests it moved some heavy elements' by next to nothing, and Bi's in Bi₂Se₃ by over half.", "The remaining notes are on the crystal's structure and ground state.", "The gap of a halide in r²SCAN+rVV10 is typically 25 to 35% too narrow, by our tests."], "caution": "Some of these results are doubtful; see the notes after them.", "structure": {"cell": {"a": 6.583, "b": 11.584, "c": 6.551, "beta": 109.05}, "sites": [["In", "4b", 0, 0.1668, 0], ["Br", "2a", 0.23, 0, 0.255], ["Br", "2a", 0.7609, 0, 0.7503], ["Br", "4b", 0.2525, 0.1705, 0.7513], ["Cl", "4b", 0.2577, 0.3175, 0.2326]], "relaxed_in": "r²SCAN+rVV10", "starting_structure": "a calculated one from the Alexandria database"}, "values": {"sites": {"In": {"Vzz_1e21_V_per_m2": -0.92, "asymmetry": 0.93, "isotope": "115In", "quadrupole_coupling_size_MHz": 17.2, "highest_NQR_line_MHz": 2.65}, "Br1": {"Vzz_1e21_V_per_m2": -28.9, "asymmetry": 0.34, "isotope": "79Br", "quadrupole_coupling_size_MHz": 215, "highest_NQR_line_MHz": 110}, "Br2": {"Vzz_1e21_V_per_m2": -28.7, "asymmetry": 0.32, "isotope": "79Br", "quadrupole_coupling_size_MHz": 214, "highest_NQR_line_MHz": 109}, "Br3": {"Vzz_1e21_V_per_m2": -28.5, "asymmetry": 0.26, "isotope": "79Br", "quadrupole_coupling_size_MHz": 213, "highest_NQR_line_MHz": 108}, "Cl": {"Vzz_1e21_V_per_m2": -12.5, "asymmetry": 0.57, "Vzz_axis": "at 90° to its shortest bond (to In)", "isotope": "35Cl", "quadrupole_coupling_size_MHz": 24.7, "highest_NQR_line_MHz": 13.0}}}, "ground_state": {"method": "r²SCAN+rVV10", "program": "dft", "energy_above_hull_meV_per_atom": 3, "magnetic_order": "none"}, "notes_on_the_results": {"notes": ["By Löwdin's projections, Cl's p orbital along the axis of Vzz holds 1.94 electrons, and the two across it 1.73 each on average. These counts move charge from anions to cations, so they compare only between sites with like neighbours, and to about 0.03 electron. In our tests such counts followed large changes of a gradient, but not always those of about 10%.", "Where the asymmetry is near 1, Vzz's sign and axis say little."]}, "run_times": {"this_property": ["r²SCAN+rVV10 single point with electric field gradients (8 atoms, 192 k-points): 57 s on 4 vCPUs (Intel Xeon).", "r²SCAN+rVV10 single point (8 atoms, 192 k-points): 50 s on 4 vCPUs (Intel Xeon).", "Together these used 7.1 vCPU-minutes."]}}